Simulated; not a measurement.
{"property": "capture of carriers at a defect's level", "host": "β-Si₃N₄", "formula": "Si3N4", "space_group": "P6_3/m", "defect": "an interstitial Ti", "symbol": "Ti_i", "level": "(+1/0)", "series": ["Capture at the levels of Ti_i in β-Si₃N₄", "Capture at the (+1/0) level of Ti_i in β-Si₃N₄, alone and with a neighbouring defect", "Capture at the (+1/0) level of interstitials in β-Si₃N₄", "Capture at the (+1/0) level of interstitial Ti, in several hosts"], "method": "Every value is calculated by DFT, and not measured, in our plane-wave PAW DFT code. Each is under its method's name: the screened hybrid HSE06; DD-r²SCAN, which is r²SCAN with a share of 1/ε∞ = 0.248 of unscreened exact exchange; the middle-range hybrid HISS; or plain r²SCAN, whose gap is too narrow. The cell has 168 sites, on r²SCAN's lattice, with one mean-value k-point and smooth cutoffs centred on 480 eV (HSE06 and HISS) and 510 eV (DD-r²SCAN and r²SCAN). Each charge's start came from a search of many sites, shapes and spins in r²SCAN and HSE06. HSE06 relaxed those starts. To find two states that a downhill path joins, one charge's structure is then given the other charge and relaxed. Each method relaxed both states at those spins, and followed each along the line through the minima, with closed shells kept unpolarised. Lower electronic states were searched for at both minima's structures, and not at the other points. The points take a looser SCF tolerance than the default, which moved a test's energy by under 0.2 meV. Where the carrier leaves its orbital on the defect, the difference of the two curves is extended as a straight line. Levels have Kumagai and Oba's correction (Phys. Rev. B 89, 195205), and count from that method's own band edges. The ions beyond the cell are added, as a second vibration that a point charge displaces, to the relaxation energies, Huang–Rhys factors, light, barriers and cross-sections. Cross-sections follow Alkauskas, Yan and Van de Walle (Phys. Rev. B 90, 075202), on each method's anharmonic curves. All take HSE06's electron–phonon coupling with the bands within 26 meV of the edge, uncorrected for the cell's charge, and a point charge's Sommerfeld factor at HSE06's harmonic mean mass. That analysis is by our own code. There is no spin–orbit coupling, dispersion term, vibrational entropy or narrowing of the gap by vibrations.", "lab_check": {"result": "This kind missed most of the marks that were set before it was compared with measurements. Only its levels passed. The figures are HSE06's, mostly for Si, Ge and GaN, and no gate oxide or silicon nitride was checked.", "levels": "Passed in HSE06 and DD-r²SCAN, and missed in the other two. 55 of 57 were found, and missed by 0.13 eV on average (10% of the gap), and by up to 0.67. DD-r²SCAN's missed by 0.13, HISS's by 0.18 and r²SCAN's by 0.28. Differences within a host missed by 0.14 eV, which is 90% of their mean size, though those over 0.2 eV had the right sign in 93% of pairs. The only three in oxides (Ga₂O₃ and ZnO) were all about 0.4 eV too shallow (34 to 71% of their depth). HSE06's gaps of GaN and AlN are 8% too narrow, and the other hybrids' 5 to 16% too wide. Oxides' gaps may be further off.", "relaxation_energies": "Missed. 20 were too large by 0.17 eV on average (53% of the measured mean), as an offset and not a factor, and the other hybrids' were larger still. In GaN about 0.07 eV of that comes from how the measured ones are defined. Changes within a host were good to 28%, and those over 0.1 eV had the right sign in 96% of pairs. Ten phonon energies were 37% too low, largely as they leave out the ions beyond the cell.", "light": "Missed. All 16 energies were too low, by 0.45 eV on average (17%; DD-r²SCAN's missed by 12% and HISS's by 11%) and by up to 1.3 in ZnO, though changes over 0.2 eV within a host all had the right sign. Ten widths in GaN were within 11% on average, but their order was unreliable.", "cross_sections": "Missed badly. 30 of 44 got a value. The 16 that release under three times their relaxation energy were off by a median factor of 10, and by up to 10⁵. The other 14 were off by a median factor of about 6,000, and by up to 10¹⁰ or more, nearly all too low, as were all 7 at attractive centres.", "barriers": "Missed. The cross-sections' own had a value for only 11, which missed by 0.02 eV on average, or as much as their size. Of the 16 classical barriers on the curves, 8 were under 0.1 eV, and the rest were 0.12 to 2.3 eV. So a high barrier or a small cross-section here doesn't show that the real capture is slow."}, "known_error": "A random sample, of 69 levels of 25 defects, was repeated in HSE06 in a cell about twice as large, at one k-point. In gaps over 2 eV the levels moved by 0.3% of the gap on average, the relaxation energies by 1.5% of their mean and the barriers by 5% of theirs. In narrower gaps those were 1.3%, 7% and 27%, the last mostly in a few cases. Cross-sections typically moved under twofold, but at worst by over 10⁵ (in Ge). By the later, fuller set of those repeats, about one in nine distances between the minima, and one in seven Huang–Rhys factors, moved by 10% or more. Searching 26 crossings in all coordinates changed their barriers by about 20% of their mean, and lowered 5 by over 0.1 eV. In a small cell, VASP's HSE06 repeated 172 sums of the two relaxation energies to 0.3% of their mean in the wider gaps, and to 0.5% in the narrower. In one more it ended in another electronic state, and was 55% higher. A barrier that rests on an extended curve is rough. Searching 47 defects again, with three times the random moves, found a state that was over 0.1 eV lower at 5 of their 154 stable charges (3%), all in oxides.", "definitions": "Q is the mass-weighted distance along the straight line from the higher charge's minimum (x = 0) to the lower's (x = 1). A charge's relaxation energy is its energy at the other's structure above its own minimum. Its phonon energy is from the cell's curvature along Q about that minimum, and its Huang–Rhys factor counts the phonons in its relaxation. A barrier on the curves is the least classical energy at which the two states meet, with the carrier at its band's edge. Tunnelling or a crossing off the line can make a real activation energy far lower, and a repulsive centre's field adds to it. Marcus's is (released − λ)²/4λ, for the mean relaxation energy λ, where the two are within twofold. A capture is inverted if it releases more than the final charge's relaxation energy. Light's energies are vertical ones, between the level and that band's edge. They're given where they lie in the gap and both charges keep the carrier on the defect, and don't show that it glows. A width is at half height, for a Gaussian. It takes one vibration along the line for all those in the cell, and so is narrower than they would give wherever soft and stiff ones both take part. A cross-section is for direct capture by many phonons alone, into one final structure, and is the coefficient over √(3kT/m), with the density-of-states mass. It leaves out capture through excited or hydrogen-like states, other vibrations, Auger capture and light, so a real one can be far larger. The carrier is taken to be in its band, though many oxides trap holes by themselves. A host's atom between the sites, with an empty site beside it, has sometimes just swung aside by about 1 Å, with its bonds whole. A small v is a vacancy.", "notes_with_values_in_HSE06_unless_they_name_another_method": ["Some of these results are doubtful; see the notes after them."], "band_gap_eV": {"HSE06": 5.77, "DD-r²SCAN": 6.95, "HISS": 6.62, "r²SCAN": 4.99}, "level_above_valence_band_eV": {"HSE06": 5.03, "DD-r²SCAN": 5.87, "HISS": 5.94, "r²SCAN": 4.28}, "distance_between_the_minima_u½Å": {"HSE06": 1.08, "DD-r²SCAN": 1.56, "HISS": 1.34, "r²SCAN": 1.1}, "longest_move_of_an_atom_Å": {"HSE06": 0.1, "DD-r²SCAN": 0.18, "HISS": 0.15, "r²SCAN": 0.1}, "part_of_each_relaxation_energy_from_ions_beyond_the_cell_eV": 0.21, "states": [{"charge": 1, "net_spin_μB": 3, "structure_in_HSE06": "One Ti lies between the sites, with 6 N at 2.43 Å and 6 Si at 2.82 Å. Only an atom's twelve nearest neighbours are counted, and others may be as near as the last.", "relaxation_energy_eV": {"HSE06": 0.64, "DD-r²SCAN": 0.93, "HISS": 0.82, "r²SCAN": 0.63}, "phonon_energy_meV": {"HSE06": 56, "DD-r²SCAN": 52, "HISS": 55, "r²SCAN": 55}, "Huang_Rhys_factor": {"HSE06": 9.3, "DD-r²SCAN": 15.0, "HISS": 13.0, "r²SCAN": 9.4}}, {"charge": 0, "net_spin_μB": 2, "structure_in_HSE06": "One Ti lies between the sites, with 6 N at 2.45 to 2.46 Å and 6 Si at 2.73 to 2.80 Å. Only an atom's twelve nearest neighbours are counted, and others may be as near as the last.", "relaxation_energy_eV": {"HSE06": 0.52, "DD-r²SCAN": 0.58, "HISS": 0.56, "r²SCAN": 0.49}, "phonon_energy_meV": {"HSE06": 49, "DD-r²SCAN": 40, "HISS": 42, "r²SCAN": 48}, "Huang_Rhys_factor": {"HSE06": 7.9, "DD-r²SCAN": 11.0, "HISS": 9.9, "r²SCAN": 7.6}}], "electron_capture": {"reaction": "Ti_i(+1) + e⁻ → Ti_i(0)", "centre": "attractive", "energy_released_eV": {"HSE06": 0.73, "DD-r²SCAN": 1.08, "HISS": 0.69, "r²SCAN": 0.7}, "barrier_rests_on_an_extended_curve_in": "HSE06, DD-r²SCAN, HISS and r²SCAN", "barrier_on_the_curves_eV": {"HSE06": 0.02, "HISS": 0.0, "r²SCAN": 0.02}, "Marcus's_barrier_eV": {"HSE06": 0.01, "DD-r²SCAN": 0.03, "HISS": 0.0, "r²SCAN": 0.01}, "emitted_light_eV": {"HSE06": 0.22, "DD-r²SCAN": 0.5, "HISS": 0.13, "r²SCAN": 0.21}, "absorbed_light_that_frees_the_carrier_eV": {"HSE06": 1.37, "DD-r²SCAN": 2.01, "HISS": 1.51, "r²SCAN": 1.34}, "doubts_on_the_cross_section": "The coupling along the line is very weak, as it is where symmetry forbids it, so other vibrations, or a band just past the edge, may carry the capture. An attractive centre often captures much faster through its hydrogen-like states.", "direct_multiphonon_cross_section_at_300_K_cm²": {"HSE06": 5.9e-18, "DD-r²SCAN": 3e-18, "HISS": 1.1e-17, "r²SCAN": 6.5e-18}, "its_range_among_the_hybrids_in_decades": 0.6, "in_HSE06": {"coupling_eV_per_u½Å": 0.0004, "coupling_taken_at": "Ti_i(0)", "Sommerfeld_factor_at_300_K": 14.0, "coefficient_at_300_K_cm³_per_s": 8.1e-11, "cross_section_cm²": {"150 K": 1.1e-17, "450 K": 4e-18}, "its_activation_energy_near_300_K_eV": -0.02}}, "hole_capture": {"reaction": "Ti_i(0) + h⁺ → Ti_i(+1)", "centre": "neutral", "energy_released_eV": {"HSE06": 5.03, "DD-r²SCAN": 5.87, "HISS": 5.94, "r²SCAN": 4.28}, "barrier_on_the_curves_eV": {"HSE06": "over 2.5", "DD-r²SCAN": "over 2.5", "HISS": "over 2.5", "r²SCAN": "over 2.5"}, "Marcus's_barrier_eV": {"HSE06": "over 2.5", "DD-r²SCAN": "over 2.5", "HISS": "over 2.5", "r²SCAN": "over 2.5"}, "emitted_light_eV": {"HSE06": 4.39, "DD-r²SCAN": 4.94, "HISS": 5.12, "r²SCAN": 3.65}, "its_width_at_0_K_eV": {"HSE06": 0.55, "DD-r²SCAN": 0.62, "HISS": 0.61, "r²SCAN": 0.54}, "absorbed_light_that_frees_the_carrier_eV": {"HSE06": 5.55, "DD-r²SCAN": 6.45, "HISS": 6.49, "r²SCAN": 4.78}, "doubts_on_the_cross_section": "In HSE06 the capture releases over three times its relaxation energy, where one vibration gives far too little, and other routes usually take over. The coupling along the line is very weak, as it is where symmetry forbids it, so other vibrations, or a band just past the edge, may carry the capture.", "direct_multiphonon_cross_section_at_300_K_cm²": {"HSE06": "under 1e-24", "DD-r²SCAN": "under 1e-24", "HISS": "under 1e-24", "r²SCAN": "under 1e-24"}, "in_HSE06": {"coupling_eV_per_u½Å": 0.001, "coupling_taken_at": "Ti_i(0)", "Sommerfeld_factor_at_300_K": 1.0}}, "agreement_between_methods": {"the_level_lies": {"in the gap's upper half": "HSE06, DD-r²SCAN, HISS and r²SCAN"}, "the_lower_barrier_on_the_curves_is": {"the electron's": "HSE06, DD-r²SCAN, HISS and r²SCAN"}, "the_electron's_capture_is": {"inverted": "HSE06, DD-r²SCAN, HISS and r²SCAN"}, "the_hole's_capture_is": {"inverted": "HSE06, DD-r²SCAN, HISS and r²SCAN"}, "range_of_λ_among_the_hybrids_as_percent_of_its_mean": 27}, "atoms_in_HSE06": {"orbital_that_takes_the_carrier": "By Löwdin's projections at x = 0.5 and one k-point, which can make like atoms differ, it has 60% on Ti1 (mostly d), 5% on Si2 (mostly p) and 5% on Si1 (mostly p), and 3% on the half of the atoms that is furthest from the defect.", "bonds_and_near_distances_that_change_most_Å_from_+1_to_0": ["Si2–N7 1.710 → 1.756", "Si1–N6 1.710 → 1.756", "N4–Ti1 2.430 → 2.460", "N3–Ti1 2.430 → 2.460", "N1–Ti1 2.430 → 2.452", "N2–Ti1 2.430 → 2.452"], "columns": "atom | place at x = 0, in Å from the defect's middle | move to x = 1, in Å | moments at x = 0 and 1, in μB | Bader charges likewise", "nearest_atoms": ["Ti1 | 0.00 0.00 0.00 | 0.00 0.00 0.00 | 2.23 1.50 | 1.03 0.79", "N1 | -1.33 -1.90 -0.72 | -0.02 -0.01 -0.01 | 0.03 0.02 | -2.40 -2.42", "N2 | 1.33 1.90 0.72 | 0.02 0.01 0.01 | 0.03 0.02 | -2.40 -2.42", "N3 | -2.31 0.20 0.72 | -0.02 -0.01 0.04 | 0.03 0.01 | -2.40 -2.44", "N4 | 2.31 -0.20 -0.72 | 0.02 0.01 -0.04 | 0.03 0.01 | -2.40 -2.44", "Si1 | 2.46 -1.16 0.75 | -0.08 0.06 0.00 | 0.05 0.01 | 3.17 3.09", "Si2 | -2.46 1.16 -0.75 | 0.08 -0.06 0.00 | 0.05 0.01 | 3.17 3.09", "N5 | -2.43 0.21 -2.19 | -0.04 -0.01 -0.04 | 0.02 0.01 | -2.40 -2.42", "N6 | 3.81 -2.20 0.72 | -0.04 0.03 0.00 | 0.00 0.00 | -2.39 -2.38", "N7 | -3.81 2.20 -0.72 | 0.04 -0.03 0.00 | 0.00 0.00 | -2.39 -2.38"]}, "curves_in_HSE06": {"columns": "x | Q in u½Å | the cell's energy in eV above its own minimum, of Ti_i(+1) | of Ti_i(0). Brackets mark a point that the curve leaves out, as one charge's electrons are changing their state there or before it, and a dash one that wasn't obtained.", "points": ["-2.41 | -2.61 | 2.603 | –", "-1.77 | -1.92 | 1.403 | –", "-1.17 | -1.26 | 0.603 | (1.240)", "-0.57 | -0.61 | 0.141 | (0.659)", "0.00 | 0.00 | 0.000 | (0.310)", "0.25 | 0.27 | 0.027 | 0.187", "0.50 | 0.54 | 0.109 | 0.084", "0.75 | 0.81 | 0.244 | 0.021", "1.00 | 1.08 | 0.433 | 0.000", "1.64 | 1.78 | 1.160 | 0.144", "2.31 | 2.50 | 2.283 | 0.607", "2.97 | 3.22 | 3.778 | 1.408", "3.66 | 3.97 | 5.708 | 2.608"]}, "host_crystal": {"primitive_cell_Å": ["0.0000 0.0000 -2.9061", "3.8027 -6.5865 0.0000", "-7.6055 0.0000 0.0000"], "supercell_matrix": [[0, 2, 1], [0, 1, -1], [-4, -1, 0]], "nearest_image_Å": 13.2, "means_over_directions_in_r²SCAN": {"optical_permittivity": 4.02, "static_permittivity": 7.75, "mean_longitudinal_optical_phonon_meV": 130}, "masses_of_one_band_and_valley_in_HSE06": {"electron": {"density_of_states": 0.71, "harmonic_mean": 0.47}, "hole": {"density_of_states": 1.0, "harmonic_mean": 0.96}}}, "notes_on_the_results": {"notes_with_values_in_HSE06_unless_they_name_another_method": ["Ti_i(0) is never the lowest charge (a negative U), by at least 0.25 eV: +1 and -2 are equal at 4.77 eV from the valence band's edge.", "In HSE06, DD-r²SCAN, HISS and r²SCAN the carrier changes its orbital on the defect between the minima. The curves keep to one orbital, so barriers beyond that change are less sure."]}, "run_times": ["HSE06 relaxation and search for lower electronic states in our DFT code, 3 runs (169 atoms): 24 to 45 s each on one H100.", "HSE06 in our DFT code: both charges' relaxations, the points of both curves, and the searches for lower electronic states (169 atoms): 199 s on one H100.", "HSE06 relaxation of the perfect supercell, and band edges in the primitive cell, in our DFT code (168 atoms): 27 s on one H200.", "HSE06 electron–phonon couplings with the band edges in our DFT code (169 atoms): 144 s on one H100.", "DD-r²SCAN in our DFT code: both charges' relaxations, the points of both curves, and the searches for lower electronic states (169 atoms): 267 s on one H100.", "DD-r²SCAN relaxation of the perfect supercell, and band edges in the primitive cell, in our DFT code (168 atoms): 17 s on one H200.", "HISS in our DFT code: both charges' relaxations, the points of both curves, and the searches for lower electronic states (169 atoms): 263 s on one H100.", "HISS relaxation of the perfect supercell, and band edges in the primitive cell, in our DFT code (168 atoms): 37 s on one H200.", "r²SCAN in our DFT code: both charges' relaxations, the points of both curves, and the searches for lower electronic states (169 atoms): 783 s on 32 vCPUs (AMD EPYC 9755).", "r²SCAN relaxation of the perfect supercell, and band edges in the primitive cell, in our DFT code (168 atoms): 12 s on 32 vCPUs (AMD EPYC)."]}